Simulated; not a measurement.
{"formula": "MnFeCo2", "space_group": "P4/mmm", "property": "magnetocrystalline anisotropy and orbital moments", "method": {"name": "r²SCAN with spin–orbit coupling, in the projected form, by second variation, summed by tetrahedra, without the spins' canting", "program": "dft", "known_error": "On 20 ferromagnetic metals in our tests, given their measured structures and orders, it had the measured easy direction for 16 and the anisotropy constant within a factor of two for 10, but another order can reverse its sign. r²SCAN has no unique form for spins that can tilt. On 60 random magnets with small cells, in the DFT code but with smearing, older PAW data and coarser k-meshes, the spin–orbit part in its multicollinear form, which we trust less, differed from the projected form's by a median of 21%, and had the other sign for 6."}, "notes": ["These values belong to the calculated collinear order, which may well not be the real one, and another order would have others.", "The anisotropy is for 0 K, and includes the dipolar energy. We haven't tested the orbital moments against measurements.", "The remaining notes are on the crystal's structure and ground state.", "r²SCAN puts the magnetic metals Cr, Fe and Co too low in energy beside many of their compounds, so one that has been made can seem unstable, most of all where that element is among its competing phases.", "r²SCAN can give a metal moments that are too large, or that the real one lacks, and can choose the wrong order."], "caution": "The crystal's structure or ground state is in some doubt; see the notes after the results.", "values": {"anisotropy_constant_MJ_per_m3": -0.24, "anisotropy_energy_meV_per_magnetic_atom": -0.017, "easy_plane_at_right_angles_to": "c", "direction_is_clear_of_the_k_point_error": true, "field_that_turns_it_out_of_the_plane_T": 0.26, "spin_magnetisation_T": 2.29, "orbital_moments_μB": {"spins along c": {"Mn": 0.012, "Fe": 0.048, "Co": 0.055}, "spins along a": {"Mn": 0.013, "Fe": 0.049, "Co": 0.054}}}, "structure": {"cell": {"a": 4.023, "c": 2.838}, "sites": [["Mn", "1a", 0, 0, 0], ["Fe", "1c", 0.5, 0.5, 0], ["Co", "2e", 0, 0.5, 0.5]], "relaxed_in": "r²SCAN", "starting_structure": "a calculated one from the Alexandria database"}, "ground_state": {"method": "r²SCAN", "program": "dft", "energy_above_hull_meV_per_atom": 15, "magnetic_order": "ferromagnetic"}, "notes_on_the_results": {"notes": ["Spin–orbit coupling is added to the collinear state by second variation. In r²SCAN the spin moments within atomic spheres are Mn 3.13, Fe 3.02, Co 1.67 μB. The magnetic atoms are taken to be those of Mn, Fe and Co.", "The spins lie in the plane at right angles to c. Along c they cost 0.0171 meV per magnetic atom more, so K = −0.239 MJ/m³, to within about 0.014 from the k-points and how they are summed.", "In meV per magnetic atom, the energy along a less that along c is made of −0.0179 from spin–orbit coupling in second variation with smearing, +0.0004 from removing the smearing and +0.0003 from the dipolar fields between the atoms (without a sample's shape). Half the change in each element's spin–orbit energy is Mn +0.0130, Fe −0.0104, Co −0.0203. That splits what two elements cause together equally between them, and would add up to the first part if second order were exact.", "Orbital moments are means over a site's atoms, projected on orthogonalised (Löwdin) atomic orbitals, in second variation, and positive where parallel to the atom's spin.", "As a magnet it has no easy axis, and so no magnetic hardness.", "The dipolar part is summed over the spin density of the run without spin–orbit coupling. It leaves out each atom's field on itself, taking an atom to be all the points that lie nearest to it.", "In its projected form, r²SCAN sees the spin density only along the direction that is being tested, so a tilt of the spins away from that direction has no exchange field. Symmetry lets the spins cant when they lie along some of these directions. The projected form leaves out the energy of that canting, which can exceed the whole anisotropy, and reverse its sign.", "The finest k-mesh has 8,424 points. The directions' energies are summed on it by tetrahedra, which have no smearing but converge more slowly with the k-mesh. The density, the spin and orbital moments and the elements' shares have a Gaussian smearing of 0.1 eV. The PAW data and the cutoff, of 561 eV, are the defaults of the DFT code.", "The remaining notes are on the crystal's structure and ground state.", "The crystal's relaxation moved far from the starting structure."]}, "run_times": {"this_property": ["r²SCAN single point (4 atoms, 1,053 k-points, spin-polarised): 9 s on 4 vCPUs (Intel Xeon).", "NumPy and SciPy, dipolar sum over the spin density: 1 s on 4 vCPUs (Intel Xeon).", "r²SCAN single point with force-theorem magnetic anisotropy, continued from the converged state (4 atoms, 1,053 k-points, 8,424-point k-mesh for the non-self-consistent bands, spin-polarised): 85 s on 4 vCPUs (Intel Xeon).", "Together these used 6.3 vCPU-minutes."]}}